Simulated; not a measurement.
{"formula": "Zn2SnSiAs4", "space_group": "I-42m", "property": "Seebeck coefficient against doping and temperature", "of": {"carriers": "electrons"}, "method": {"name": "Boltzmann equation at a constant relaxation time, on r²SCAN's bands with spin–orbit coupling", "program": "The DFT code and BoltzTraP2 26.3.1", "known_error": "In our tests on 18 doped crystals with gaps under 1 eV in r²SCAN, it missed 76 measured coefficients by 24 μV/K in the median, and nine in ten by under 100."}, "notes": ["BoltzTraP2 interpolated the bands from 230 k-points that symmetry leaves distinct, and misses further points near the edges by about 1 meV.", "The undoped values hang on the gap, and the coefficient above all on the assumption that electrons and holes have the same relaxation time. At 300 K they hold only for a perfect crystal, since a real one's defects can outnumber so few carriers.", "Each mass is that of one parabolic band with as many electrons and the same conductivity or Seebeck coefficient. Those are of the electrons alone, and count the undoped crystal's own among them.", "The values without an axis are for grains of all orientations side by side.", "While one sign of carrier conducts, the coefficient depends on how the relaxation time changes with energy, and not on its length. The second set of values has scattering in proportion to the density of states, which in doped crystals missed measurements by more, nearly always falling short, and sometimes had the wrong sign.", "Doping only moves the Fermi level in the static crystal's bands, which is crude at 10²¹ per cm³. Phonon drag and polarons are left out, and whether the crystal can be so doped or so heated isn't calculated."], "caution": "Some of these results are doubtful; see the notes after them.", "values": {"net_doping_per_cm3": [1e+18, 1e+19, 1e+20, 1e+21], "seebeck_coefficient_microvolt_per_K": {"300 K": [-338, -157, -49, null], "600 K": [-274, -240, -97, null], "900 K": [-132, -226, -143, null]}, "seebeck_coefficient_with_scattering_by_density_of_states_microvolt_per_K": {"300 K": [-281, -109, -15, null], "600 K": [-280, -179, -37, null], "900 K": [-202, -194, -64, null]}, "seebeck_coefficient_by_axis_microvolt_per_K": {"a": {"300 K": [-339, -158, -50, null], "600 K": [-286, -243, -100, null], "900 K": [-154, -237, -149, null]}, "c": {"300 K": [-334, -153, -43, null], "600 K": [-234, -231, -84, null], "900 K": [-57, -185, -119, null]}}, "conductivity_over_relaxation_time_1e18_per_ohm_m_s": {"300 K": [0.18, 1.7, 14, null], "600 K": [0.29, 1.6, 13, null], "900 K": [1.2, 1.9, 12, null]}, "conductivity_over_relaxation_time_by_axis_1e18_per_ohm_m_s": {"a": {"300 K": [0.21, 2.0, 17, null], "600 K": [0.34, 1.9, 16, null], "900 K": [1.4, 2.3, 15, null]}, "c": {"300 K": [0.12, 1.2, 8.6, null], "600 K": [0.2, 1.0, 7.9, null], "900 K": [0.81, 1.2, 6.9, null]}}, "undoped_seebeck_coefficient_microvolt_per_K": {"300 K": -255, "600 K": -159, "900 K": -109}, "undoped_seebeck_coefficient_with_scattering_by_density_of_states_microvolt_per_K": {"300 K": -224, "600 K": -247, "900 K": -199}, "undoped_seebeck_coefficient_by_axis_microvolt_per_K": {"a": {"300 K": -266, "600 K": -179, "900 K": -133}, "c": {"300 K": -217, "600 K": -93, "900 K": -31}}, "undoped_conductivity_over_relaxation_time_1e18_per_ohm_m_s": {"300 K": 0.0033, "600 K": 0.21, "900 K": 1.1}, "undoped_conductivity_over_relaxation_time_by_axis_1e18_per_ohm_m_s": {"a": {"300 K": 0.0038, "600 K": 0.24, "900 K": 1.3}, "c": {"300 K": 0.0023, "600 K": 0.15, "900 K": 0.79}}, "undoped_carriers_of_each_sign_per_cm3": {"300 K": 1.3e+16, "600 K": 9.3e+17, "900 K": 5.6e+18}, "fermi_level_above_the_conduction_band_bottom_eV": {"300 K": [-0.03, 0.04, 0.22, null], "600 K": [-0.11, 0.0, 0.21, null], "900 K": [-0.11, -0.05, 0.17, null]}, "conductivity_mass_in_electron_masses": {"300 K": [0.16, 0.16, 0.2, null], "600 K": [0.17, 0.18, 0.21, null], "900 K": [0.2, 0.2, 0.23, null]}, "seebeck_mass_in_electron_masses": {"300 K": [0.3, 0.3, 0.35, null], "600 K": [0.32, 0.32, 0.37, null], "900 K": [0.36, 0.36, 0.41, null]}, "highest_power_factor_over_relaxation_time_1e10_W_per_m_K2_s": {"300 K": 4.4, "600 K": 17, "900 K": 38}, "doping_at_that_power_factor_per_cm3": {"300 K": 2e+19, "600 K": 6e+20, "900 K": 7e+20}, "seebeck_coefficient_at_that_power_factor_microvolt_per_K": {"300 K": -127, "600 K": -56, "900 K": -82}, "with_a_coefficient_of_at_least_100_microvolt_per_K": {"highest_power_factor_over_relaxation_time_1e10_W_per_m_K2_s": {"600 K": 13, "900 K": 29}, "doping_at_that_power_factor_per_cm3": {"600 K": 6e+19, "900 K": 3e+20}, "seebeck_coefficient_at_that_power_factor_microvolt_per_K": {"600 K": -121, "900 K": -100}}, "gap_of_these_bands_eV": 0.3}, "structure": {"cell": {"a": 5.702, "c": 11.432}, "sites": [["Zn", "4d", 0, 0.5, 0.25], ["Sn", "2a", 0, 0, 0], ["Si", "2b", 0, 0, 0.5], ["As", "8i", 0.2297, 0.2297, 0.3697]], "relaxed_in": "r²SCAN", "starting_structure": "a calculated one from the Alexandria database"}, "ground_state": {"method": "r²SCAN", "program": "dft", "energy_above_hull_meV_per_atom": 15, "magnetic_order": "none"}, "notes_on_the_results": {"notes": ["The undoped crystal's own electrons and holes change the coefficient by 10 μV/K or more up to 10¹⁸ per cm³ at 600 K and up to 10¹⁹ at 900 K, and the second set's often at heavier doping and lower temperature too. Those values hang on the gap, and on giving electrons and holes the same relaxation time. r²SCAN usually makes a gap too narrow. HSE06 gives these bands a gap of 0.69 eV.", "The bands have a gap of 0.30 eV, against a gap of 0.38 eV without spin–orbit coupling.", "Within 0.3 eV of their bottom, the conduction bands have minima at the zone-boundary point k = (0.5, 0.5, 0) (2 valleys) and at Γ (one valley, 0.02 eV higher). Here k is in the reciprocal axes of the conventional cell. Valleys with a barrier of under 15 meV between them count as one.", "A null Seebeck coefficient at one doping is where the Fermi level would lie over 0.5 eV beyond the gap, which wasn't calculated.", "The highest power factor is sought among the dopings of 10¹⁷ to 10²¹ per cm³ that give the coefficient the carriers' own sign, and leave the Fermi level within 0.5 eV of the gap. At 600 and 900 K it is still rising at one of those limits. At 600 and 900 K its coefficient is under 100 μV/K in size, so the carriers' own conduction of heat would leave a poor thermoelectric.", "The remaining notes are on the crystal's structure and ground state.", "In r²SCAN, a gap as narrow as this crystal's is often half the real one, or less."]}, "run_times": {"this_property": ["r²SCAN+SOC single point with band energies, 4 runs (8 atoms, 5×5×5 k-mesh): from 12 s (bands at 27 k-points) to 33 s (bands at 99 k-points) on 16 vCPUs, summing to 92 s.", "BoltzTraP2, band interpolation and Boltzmann transport (8 atoms, 14 bands, 230 irreducible k-points): 9 s on 4 vCPUs (AMD EPYC).", "BoltzTraP2, band interpolation and search for valleys (8 atoms, 14 bands, 230 irreducible k-points): 8 s on 4 vCPUs (AMD EPYC).", "Together these used 26 vCPU-minutes."]}}